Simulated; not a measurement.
{"step": "RhO(hfac)* → RhO* + hfac*", "abbreviations": {"hfac": "hexafluoroacetylacetonate, C5HO2F6"}, "face": "Rh(100)", "about": "Part of a network of reactions for the thermal atomic layer deposition of Rh on itself. The slab was cut from the crystal at rev-vdW-DF2's lattice (a = 3.811 Å), and is 7.6 Å thick, with its lowest 60% of atoms held. In rev-vdW-DF2 its surface energy is 14% above that of the lowest face that was tried, (111). In rev-vdW-DF2's tests of this slab with Cl, CO and an adatom, a finer k-mesh than the energies' moved an energy of adsorption by up to 0.01 eV (0.6%), a wider cell (where the site was the same) by 0.007 eV (0.4%), and more held layers by 0.02 eV (1.1%), where the percentages are of those energies' mean size.", "method": "Plane-wave PAW DFT in our DFT code. rev-vdW-DF2 made the structures and vibrations, from starts that learned potentials proposed, and r²SCAN+rVV10, optB88-vdW and RPBE are single points on those structures. optB88-vdW is close kin to rev-vdW-DF2, so their agreement shows little, and RPBE has no dispersion, so it binds large fragments too weakly. A star marks what is adsorbed. Each fragment is alone in its cell on a clean face, where a film that grows is crowded and rough. Energies are electronic, with no zero-point energy unless they say so. The slab is Rh125, with its lowest 75 atoms held, in a cell of 1.82 nm² by 25 Å, with a dipole correction. Its k-mesh is 2×2 shifted for structures and 3×3 shifted for energies, which are extrapolated from a Gaussian smearing of 0.2 eV. Each energy had a search for lower electronic states. rev-vdW-DF2's also tested for a magnet, and the other methods have spin only where it found one. Wavenumbers are with the slab held still, so by the reduced mass the stretch of a bond to one of its atoms is too low, by up to about half where that atom is much the lighter. Reactants and products are each at their lowest found, and apart, from runs that aren't among those timed here. Atoms count as bonded within 1.22 times the sum of their covalent radii plus 0.1 Å, and hollows of different stacking aren't told apart.", "search": "The learned potential PET-MAD began 32 scans, and refined the lowest, which it also tried at 24 other places. Another learned potential climbed from 32 copies of the lowest tops. DFT tried 1 of the lowest paths, and a lower one may exist. Moves between sites and conformers are taken to be faster than the step. One calculator jumped between all these structures, which is the likely cause of any warning on its trajectory's energy.", "known_errors": ["Against 15 barriers of small molecules on Ru, Rh, Ir and NiAl, derived from measurements (three are those of functionals that match molecular beams, one of them RPBE), the mean absolute error was 0.41 eV (46% of the mean size) in rev-vdW-DF2, 0.50 (55%) in r²SCAN+rVV10, 0.35 (39%) in optB88-vdW and 0.16 (18%) in RPBE. On average rev-vdW-DF2 put the 7 from the gas 0.56 eV (77%) too low, the 5 splittings on the surface 0.29 eV (31%) too low and the 3 recombinations 0.28 eV (22%) too high. In rev-vdW-DF2, 29 differences between them of over 0.2 eV (0.87 on average) were 58% off, and 86% had the right sign. So rev-vdW-DF2 missed our pass mark (0.2 eV and 25%, with differences under 50% off and 85% right in sign). RPBE met it. Trends between faces are barely tested. No measured case had a halogen, a precursor or a large ligand, or was on Mo or a silicide.", "In all 26 whole reactions that were checked against tabulated enthalpies (of metal halides, carbonyls and RuO₄), all four methods put the way from the gaseous precursor to the film too far uphill, by a mean 1.6 to 1.9 eV a molecule (47% to 57% of the mean size). Their spread doesn't show this error, and how it's shared among the steps is unknown.", "A random 162 steps were searched again on PET-MAD alone, about three times as hard and from another seed. In rev-vdW-DF2 its top was over 0.1 eV lower (about 14% of a typical barrier) in 24, and that much higher in 11. Only 10 of the lower ones were converged saddles that lead to the products, and those were at most 0.5 eV lower.", "As a test of the program alone, VASP made r²SCAN+rVV10 single points on the same structures for 1099 steps of smaller fragments without spin. Its barriers differed from our DFT code's by a mean 0.004 eV (0.6% of their mean size), and by at most 0.03."], "outcome": "The top is a saddle that was converged on DFT's forces, with a negative curvature along its mode. DFT relaxations from its two sides gave the structures before and after it. Those could stop at 0.05 eV/Å, so either may be a shelf and no true minimum. The Rh–O distance is already 2.41 Å in the minimum before this saddle, which is past what counts as a bond. ", "top_above_the_reactants_eV": {"rev-vdW-DF2": 0.54, "r²SCAN+rVV10": 0.55, "optB88-vdW": 0.53, "RPBE": 0.52, "range": "0.03 eV, 6% of their mean size (0.02 eV without RPBE)"}, "reaction_energy_eV": {"rev-vdW-DF2": 0.24, "r²SCAN+rVV10": 0.3, "optB88-vdW": 0.22, "RPBE": 0.05, "range": "0.25 eV, 123% of their mean size (0.08 eV without RPBE)", "signs": "agree"}, "rates": {"about": "By transition-state theory, at kT/h over the highest in free energy of the top and the two sides, with no tunnelling, diffusion or count of equivalent paths. Where two fragments meet, a constant is per site, and is to be multiplied by both coverages. The adsorbate's atoms vibrate harmonically on a rigid slab, with imaginary modes and those under 50 cm⁻¹ raised to that, which understates the entropy of what is loosely bound.", "°C": [200, 300, 400], "forward": {"rev-vdW-DF2_zero_point_change_to_the_top_eV": -0.03, "rev-vdW-DF2_prefactor_over_the_top_at_300_°C_per_s": "3.7e+12", "log10_rate_constant_per_s": {"rev-vdW-DF2": [7.2, 8.1, 8.8], "r²SCAN+rVV10": [7.1, 8.0, 8.7], "optB88-vdW": [7.2, 8.2, 8.9], "RPBE": [7.4, 8.3, 9.0], "range": [0.3, 0.3, 0.3], "range_without_RPBE": [0.1, 0.2, 0.2]}}, "backward": {"rev-vdW-DF2_zero_point_change_to_the_top_eV": -0.02, "rev-vdW-DF2_prefactor_over_the_top_at_300_°C_per_s": "2.0e+12", "log10_rate_constant_per_s": {"rev-vdW-DF2": [9.3, 9.8, 10.2], "r²SCAN+rVV10": [9.9, 10.3, 10.6], "optB88-vdW": [9.3, 9.8, 10.2], "RPBE": [7.5, 8.4, 8.9], "range": [2.4, 1.9, 1.7], "range_without_RPBE": [0.6, 0.5, 0.4]}}}, "in_rev-vdW-DF2": {"apart": {"RhO(hfac)*": "Rh to 4 Rh; O to 2 Rh; O to 1 Rh (×2); C to 1 Rh (×2); C to 2 Rh", "RhO*": "Rh to 4 Rh; O to 2 Rh", "hfac*": "O to 1 Rh (×2); C to 1 Rh (×2); C to 2 Rh"}, "along_the_path": {"before": {"eV_against_the_top_on_the_structures_mesh": -0.08, "parting_Rh1–O8_Å": 2.41, "bonded": "Rh to 4 Rh; O to 2 Rh (×2); C to 1 Rh (×3); O to 1 Rh"}, "top": {"eV_against_the_top_on_the_structures_mesh": 0.0, "parting_Rh1–O8_Å": 2.98, "bonded": "Rh to 4 Rh; O to 2 Rh (×2); C to 1 Rh (×3); O to 1 Rh"}, "after": {"eV_against_the_top_on_the_structures_mesh": -0.03, "parting_Rh1–O8_Å": 3.22, "bonded": "Rh to 4 Rh; O to 2 Rh (×3); C to 1 Rh (×3)"}}, "at_the_top": {"bonds_to_the_slab_Å": {"Rh1–Rh(s)": [2.53, 2.54, 2.61, 2.64], "O2–Rh(s)": [2.0, 2.01], "O3–Rh(s)": [2.15, 2.18], "C4–Rh(s)": [2.34], "C5–Rh(s)": [2.1], "C7–Rh(s)": [2.1], "O8–Rh(s)": [2.07]}, "own_bonds_Å": {"Rh1–O2": 1.95, "O3–C4": 1.32, "C4–C5": 1.46, "C5–C7": 1.5, "C7–O8": 1.38, "C7–C9": 1.54, "C9–F10": 1.36, "C9–F11": 1.36, "C9–F12": 1.35, "C4–C13": 1.54, "C13–F14": 1.36, "C13–F15": 1.35, "C13–F16": 1.35}, "bader_charge_e": -1.55, "bader_charges_e": {"Rh1": 0.35, "O2": -0.75, "O3": -1.0, "C4": 0.61, "C5": -0.09, "C7": 0.49, "O8": -0.95, "C9": 1.73, "F10": -0.65, "F11": -0.61, "F12": -0.64, "C13": 1.76, "F14": -0.61, "F15": -0.64, "F16": -0.64}, "work_function_eV": {"clean": 5.37, "with_it": 5.5}, "d_band_centre_of_the_bonded_atoms_when_clean_eV": -1.69, "largest_move_of_a_slab_atom_Å": 0.15, "wavenumbers_cm-1": "4i 47 51 53 62 77 99 109 119 139 148 162 194 233 255 315 323 337 338 380 388 427 443 458 489 499 513 535 561 585 631 677 688 759 796 886 958 1007 1055 1061 1071 1103 1119 1175 1182 1288 1328 2976", "structure_Å": "Rh1 0.00 0.00 1.74; O2 1.93 0.00 1.49; O3 -2.59 6.54 1.70; C4 -3.44 5.59 2.05; C5 -3.26 4.15 1.98; H6 -4.02 3.60 2.56; C7 -1.96 3.40 1.90; O8 -2.17 2.04 1.81; C9 -0.98 3.70 3.05; F10 0.18 3.00 2.94; F11 -1.54 3.34 4.24; F12 -0.66 5.01 3.14; C13 -4.45 6.06 3.13; F14 -3.90 5.85 4.35; F15 -5.61 5.35 3.08; F16 -4.75 7.36 3.03; Rh(s) -1.28 1.39 0.06; Rh(s) -1.28 -1.38 0.03; Rh(s) 1.52 1.40 0.11; Rh(s) 1.51 -1.41 0.13; Rh(s) -4.01 6.76 0.10; Rh(s) -1.16 6.73 0.07; Rh(s) -3.96 4.06 0.00; Rh(s) -1.24 4.02 0.02"}}, "notes": ["Whatever has over nine atoms other than H is in a wider cell than the rest. Each energy is taken against its own cell's clean slab."], "run_times": ["a search for a fragment's poses with the learned potential PET-MAD (141 atoms): 1,397 s on 16 vCPUs (AMD EPYC).", "a search for a step's saddles with the learned potential PET-MAD (141 atoms): 2,376 s on 16 vCPUs (Intel Xeon).", "rev-vdW-DF2 search for a saddle and its ends in our DFT code, with the learned potential PET-MAD choosing the steps, 4 runs (141 atoms): 1,164 to 3,191 s each on 16 vCPUs (AMD EPYC, Intel Xeon).", "rev-vdW-DF2 relaxation of a slab in our DFT code (125 atoms): 209 s on 16 vCPUs (Intel Xeon).", "a run of our DFT code that needed more memory, 2 runs (125 to 141 atoms): 416 to 912 s each on 16 vCPUs (Intel Xeon).", "rev-vdW-DF2 single point on a slab in our DFT code, with a search for lower electronic states, 2 runs (125 to 141 atoms): 485 to 1,073 s each on 32 vCPUs (AMD EPYC, Intel Xeon).", "r²SCAN+rVV10 single point on a slab in our DFT code, with a search for lower electronic states, 2 runs (125 to 141 atoms): 561 to 701 s each on 16 vCPUs (Intel Xeon).", "optB88-vdW single point on a slab in our DFT code, with a search for lower electronic states, 2 runs (125 to 141 atoms): 151 to 427 s each on 16 vCPUs (AMD EPYC, Intel Xeon).", "RPBE single point on a slab in our DFT code, with a search for lower electronic states, 2 runs (125 to 141 atoms): 208 to 285 s each on 16 vCPUs (Intel Xeon).", "rev-vdW-DF2 single point on a slab in our DFT code, with a search for lower electronic states (125 atoms): 210 s on 16 vCPUs (Intel Xeon).", "searches for saddles and their ends with a learned potential, and not DFT (141 atoms): 27 s on one shared H100.", "rev-vdW-DF2 force constants of an adsorbate by finite differences in our DFT code, 3 runs (141 atoms): 1,190 to 2,371 s each on 16 vCPUs (AMD EPYC, Intel Xeon)."]}